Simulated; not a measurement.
{"formula": "YAg(SeO4)2", "space_group": "R-3", "property": "band gap", "method": {"name": "HSE06, without phonons or spin–orbit coupling, but for the values that name the coupling", "program": "dft", "known_error": "In our tests on crystals other than halides to which it gave 4 to 6 eV, HSE06 missed 14 measured band gaps by 0.4 eV on average, nearly always too narrow, and 28 edges of absorption by as much, either way."}, "notes": ["Coordinates of k are in the reciprocal axes of the conventional cell."], "structure": {"cell": {"a": 5.141, "c": 21.967}, "sites": [["Ag", "3a", 0, 0, 0], ["Y", "3b", 0, 0, 0.5], ["Se", "6c", 0, 0, 0.2552], ["O", "6c", 0, 0, 0.3287], ["O", "18f", -0.0066, 0.2972, 0.228]], "relaxed_in": "r²SCAN", "starting_structure": "a calculated one from the Alexandria database"}, "values": {"band_gap_eV": 4.72, "gap_type": "indirect", "valence_top_at": "zone-boundary point k = (0.5, 0, 0.5)", "conduction_bottom_at": "Γ", "least_direct_gap_eV": 4.94, "least_direct_gap_at": "Γ", "band_gap_with_spin_orbit_eV": 4.66}, "ground_state": {"method": "r²SCAN", "program": "dft", "energy_above_hull_meV_per_atom": 50, "band_gap_eV": 3.39, "magnetic_order": "none"}, "notes_on_the_results": {"notes": ["The gap with spin–orbit coupling is HSE06's, less the 0.06 eV that the coupling takes from the gap in r²SCAN on this structure."]}, "run_times": {"this_property": ["HSE06 single point (12 atoms, 32 k-points): 8 s on 16 vCPUs (AMD EPYC).", "r²SCAN+SOC single point with band energies (12 atoms, 81 k-points, with a search for the band edges over many further k-points): 11 s on 16 vCPUs (AMD EPYC).", "Together these used 5.1 vCPU-minutes.", "Of these, the runs added for a study of the band edges with spin–orbit coupling (methods run: r²SCAN+SOC) used 2.9 vCPU-minutes.", "A calculation may also rest on runs that weren't added for it."]}}